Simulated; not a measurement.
{"formula": "HfRu6P4", "space_group": "P-6m2", "property": "relaxed structure and formation energy", "method": {"name": "r²SCAN", "program": "dft", "known_error": "On compounds other than oxides and halides in our tests, it missed measured formation enthalpies by 0.06 eV per atom and volumes by 1.6% on average. Its competing phases and elements may have used any of our builds. Put on one zero, their energies agreed within 0.13 meV per atom in nine of ten, but about one magnetic run in fifty ended in another state."}, "notes": ["A learned potential took the relaxation's first steps, and DFT finished it. No distortion of lower symmetry was looked for, except any that an order of spins or orbitals brings, so the crystal may be unstable against one.", "The values with spin–orbit coupling rest on a further run, with no atom moved. All the others leave it out.", "The hull is built from a list of measured and predicted phases of these elements, in the same method. Most of those were relaxed by a learned potential and then loosely by DFT, which in a few left the potential's cell as it was.", "In our tests the cohesive energies of 22 transition metals missed by 0.4 eV per atom on average, and a compound carries its elements' errors in proportion.", "The states at the Fermi level are averaged over about 0.1 eV.", "A label such as Ru1 counts that element's sites, in the structure's order.", "The formation energy is relative to hcp Hf, hcp Ru and black P (measured enthalpies usually start from red P or else from white P, which lies higher).", "Our list of phases has no other structure of this formula, so none was compared."], "structure": {"cell": {"a": 6.847, "c": 3.688}, "sites": [["Hf", "1a", 0, 0, 0], ["Ru", "3j", 0.5339, 0.4661, 0], ["Ru", "3k", 0.195, 0.805, 0.5], ["P", "1c", "1/3", "2/3", 0], ["P", "3k", 0.8116, 0.1884, 0.5]], "relaxed_in": "r²SCAN", "before_relaxation": {"source": "a calculated one, made by putting other elements into a structure from the Materials Project or the Crystallography Open Database and relaxing it with the learned potential PET-OMat", "space_group": "P-6m2", "cell": {"a": 6.884, "c": 3.694}, "sites": [["Hf", "1a", 0, 0, 0], ["Ru", "3j", 0.5342, 0.4658, 0], ["Ru", "3k", 0.1947, 0.8053, 0.5], ["P", "1c", "1/3", "2/3", 0], ["P", "3k", 0.8108, 0.1892, 0.5]]}}, "values": {"formation_energy_eV_per_atom": -0.752, "energy_above_hull_meV_per_atom": 8, "cohesive_energy_eV_per_atom": 6.0, "band_gap_eV": 0.0, "states_at_fermi_level_per_eV_per_atom": 0.37, "unenhanced_sommerfeld_coefficient_mJ_per_K2_per_mol_of_atoms": 0.86, "density_g_per_cm3": 10.08, "volume_Å3_per_atom": 13.61, "magnetic_order": "none", "formation_energy_with_spin_orbit_eV_per_atom": -0.748, "band_gap_with_spin_orbit_eV": 0.0, "states_at_fermi_level_with_spin_orbit_per_eV_per_atom": 0.37, "dimensions_of_bonding": 3, "is_polar": false, "nearest_neighbours_Å": {"Ru–P": 2.27, "Hf–P": 2.9}, "neighbours": {"Hf": "6 P at 2.90 Å, 12 Ru (6 at 2.96 and 6 at 3.45 Å) and 2 Hf at 3.69 Å [HfP₆ trigonal prism]", "Ru1": "5 P (1 at 2.38 and 4 at 2.48 Å), 6 Ru (2 at 2.73 and 4 at 2.80 Å) and 2 Hf at 3.45 Å", "Ru2": "4 P (2 at 2.27 and 2 at 2.47 Å), 6 Ru (4 at 2.80 and 2 at 2.84 Å) and 2 Hf at 2.96 Å [RuP₄ tetrahedron, angles 97 to 117°]", "P1": "9 Ru (3 at 2.38 and 6 at 2.47 Å)", "P2": "6 Ru (2 at 2.27 and 4 at 2.48 Å) and 2 Hf at 2.90 Å"}, "lowest_mixture_of_other_formulas": [{"formula": "Hf2Ru12P7", "space_group": "P-6", "share_of_atoms": 0.891, "formation_energy_eV_per_atom": -0.758, "structure_is_from": "Alexandria"}, {"formula": "RuP2", "space_group": "Pnnm", "share_of_atoms": 0.091, "formation_energy_eV_per_atom": -0.69, "structure_is_from": "the Materials Project"}, {"formula": "HfRuP", "space_group": "Pnma", "share_of_atoms": 0.018, "formation_energy_eV_per_atom": -1.158, "structure_is_by_analogy": true}], "energy_above_that_mixture_meV_per_atom": 8}, "notes_on_the_results": {"notes": ["Through its 6 P, Hf shares faces with 2 Hf, edges with 12 Ru, and corners with 12 Ru. Through its 5 P, Ru1 shares edges with 2 Hf and 8 Ru, and corners with 4 Hf and 12 Ru (Ru–P–Ru 120 to 136°). Through its 4 P, Ru2 shares edges with 2 Hf and 6 Ru, and corners with 14 Ru (Ru–P–Ru 97 to 141°).", "No lower state came from starting with parallel or opposed spins."]}, "run_times": {"relaxation_and_ground_state": ["The learned potential PET-MAD, first guess at the structure, which DFT may not use (11 atoms): 14 s on 4 vCPUs (AMD EPYC).", "r²SCAN single point, 9 runs: from 9 s (11 atoms, 250 k-points, light settings) to 25 s (11 atoms, 250 k-points, spin-polarised, light settings) on 4 vCPUs (AMD EPYC), summing to 2.2 min.", "r²SCAN single point, 3 runs (22 atoms, 180 k-points, spin-polarised, light settings): 31 to 38 s each on 16 vCPUs (AMD EPYC), summing to 1.7 min.", "r²SCAN relaxation (11 atoms, 360 k-points, 4 steps): 9 s on 16 vCPUs (AMD EPYC).", "r²SCAN single point with band energies (11 atoms, 396 k-points, bands at 148 k-points): 13 s on 16 vCPUs (AMD EPYC).", "r²SCAN single point with density of states (11 atoms, 200 k-points, 1,600-point k-mesh for the density of states): 21 s on 4 vCPUs (AMD EPYC).", "r²SCAN+SOC single point with density of states (11 atoms, 200 k-points, 1,600-point k-mesh for the density of states): 31 s on 16 vCPUs (AMD EPYC).", "Together these used 52 vCPU-minutes."]}}